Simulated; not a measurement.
{"formula": "U2TiS5", "space_group": "Pnma", "property": "a calculation that gave no result", "of": {"calculation": "the phonons' Boltzmann equation", "settings": {"functional": "r2SCAN", "temperature": 300, "grain": 100}}, "method": {"name": "the phonons' Boltzmann equation, for the crystal as relaxed in r²SCAN", "program": "dft"}, "notes": ["The remaining notes are on the crystal's structure and ground state.", "A partly filled 5f shell has several states in r²SCAN, and a calculation can end in one that is up to 0.1 eV per atom above the lowest, with another gap and another ranking of the magnetic orders.", "The ground state's moments on uranium are the spins alone, without the orbital moments that spin–orbit coupling brings. The real moments on uranium, and their order, may be quite different, or they may vanish.", "r²SCAN puts the filled 5f levels of uranium too high and the empty ones too low, which can close a gap, and then makes its magnetic order unreliable.", "Without a U, r²SCAN can turn an insulating sulfide or selenide with moments into a metal, as r²SCAN did GaV₄S₈ in our tests, though most such metals had no gap in HSE06 either.", "r²SCAN can give a metal moments that are too large, or that the real one lacks, and can choose the wrong order."], "structure": {"cell": {"a": 11.1, "b": 7.967, "c": 7.162}, "sites": [["U", "8d", 0.1713, 0.0003, 0.0625], ["Ti", "4c", 0.4947, 0.25, 0.0783], ["S", "4c", 0.2074, 0.25, 0.3481], ["S", "4c", 0.3114, 0.25, 0.8641], ["S", "4c", 0.4951, 0.25, 0.4405], ["S", "8d", 0.0721, 0.0319, 0.679]], "relaxed_in": "r²SCAN", "starting_structure": "a calculated one from the Materials Project"}, "ground_state": {"method": "r²SCAN", "program": "dft", "energy_above_hull_meV_per_atom": 50, "magnetic_order": "ferromagnetic"}, "notes_on_the_results": {"notes": ["The conductivity isn't settled, since the calculation of too many of the first displaced supercells failed.", "The remaining notes are on the crystal's structure and ground state.", "Spin–orbit coupling takes the ground state's density of states at the Fermi level from 0.23 to 0.37 per eV per atom."]}, "run_times": {"this_calculation": ["Drawing of randomly displaced supercells: 2 s on 4 vCPUs (Intel Xeon).", "r²SCAN single point, with its SCF unconverged, 4 runs (160 atoms, 9 k-points, spin-polarised): 2.5 to 6.8 h each on 16 vCPUs, summing to 18 h.", "r²SCAN single point, out of memory, 2 runs (160 atoms, 9 k-points, spin-polarised): 2 to 3 s each on 32 vCPUs (Intel Xeon).", "r²SCAN single point, 2 runs (96 atoms, 18 k-points, spin-polarised): 16 to 17 min each on 16 vCPUs (AMD EPYC).", "Together these used 293 vCPU-hours."]}}